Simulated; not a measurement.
{"formula": "TcF6", "space_group": "Pnma", "property": "orbital make-up of the electronic states", "method": {"name": "r²SCAN+rVV10, with Löwdin's projections of the states", "program": "our DFT code", "known_error": "In our tests on 61 crystals, our DFT code and VASP agreed within 0.05 eV on a centre and 1 point on a share nine times in ten, but another choice of orbitals often changes a share by 10 to 60% of itself, and typically moves a centre by 0.1 eV, or by 0.3 for an early metal's d and 0.7 for a metal's p."}, "notes": ["Our DFT code projects the states on free atoms' orbitals, made orthogonal by Löwdin's method, and our own script averages over energy, so counts and shares are approximate.", "A shell's centre is the mean energy of the middle 80% of its filled states, over all its element's atoms, and its marks are the means around their 10% and 90% points. Its count includes its share of the bonds, so a formally empty shell has one too.", "What a shell has below the lowest energy that is counted, as in the 2s bands of N, O and F, is left out, so its count can be short.", "Energies are from the valence-band top, and states are counted down to −12 eV. A shell may have gaps between its marks, so its centre is a mean and needn't be a level. Weight in a distant band can pull a mark far out, and the centre too.", "The shares of the highest filled and the lowest empty state are means over any states that are degenerate with them. Those within 0.3 eV can differ, since a flatter band nearby can outweigh that state.", "The rest of the states lies in shells that aren't named, such as most elements' outer s, or in no orbital, as between the atoms. Most metals' empty p shells aren't projected on, so their neighbours' counts and shares take in part of that weight.", "The remaining notes are on the crystal's structure and ground state.", "Without a U, the gap in r²SCAN+rVV10 of a compound with moments on an open d shell can be several times too narrow.", "r²SCAN+rVV10 can choose the wrong magnetic order, or give one to a crystal that really has none."], "caution": "The crystal's structure or ground state is in some doubt; see the notes after the results.", "structure": {"cell": {"a": 9.094, "b": 8.395, "c": 4.807}, "sites": [["Tc", "4c", 0.1273, 0.25, 0.0829], ["F", "4c", 0.007, 0.25, 0.7759], ["F", "4c", 0.2478, 0.25, 0.3902], ["F", "8d", 0.015, 0.0945, 0.2391], ["F", "8d", 0.2399, 0.0945, 0.9286]], "relaxed_in": "r²SCAN+rVV10", "starting_structure": "a calculated one from the Materials Cloud three-dimensional crystals database, as copied in the data set Massive Atomic Diversity"}, "values": {"filled_shells": {"Tc 4d": {"electrons_per_atom": 4.0, "centre_eV": -6.28, "lower_mark_eV": -7.5, "upper_mark_eV": -1.3}, "F 2p": {"electrons_per_atom": 5.4, "centre_eV": -4.29, "lower_mark_eV": -6.8, "upper_mark_eV": -3.0}}, "shares_within_0.3_eV_of_the_valence_band_top_percent": {"Tc 4d": 54, "F 2p": 44, "the rest": 2}, "shares_within_0.3_eV_of_the_conduction_band_bottom_percent": {"Tc 4d": 58, "F 2p": 40, "the rest": 2}, "shares_of_the_highest_filled_state_percent": {"Tc 4d": 52, "F 2p": 47, "the rest": 1}, "shares_of_the_lowest_empty_state_percent": {"Tc 4d": 60, "F 2p": 38, "the rest": 2}, "other_spins_edge_below_the_valence_band_top_eV": 2.73, "other_spins_edge_above_the_conduction_band_bottom_eV": 0.44, "top_and_bottom_have_opposite_spins": false}, "ground_state": {"method": "r²SCAN+rVV10", "program": "our DFT code", "energy_above_hull_meV_per_atom": 0, "magnetic_order": "ferromagnetic", "kind_of_order_is_decided_in_this_method": false}, "notes_on_the_results": {"notes": ["The remaining notes are on the crystal's structure and ground state.", "The magnetic order is undecided, since the lowest states are too close to rank with confidence.", "The gap depends on the order: in r²SCAN+rVV10 and on the same k-points, another state, with opposed spins and no net moment, has a gap that is 0.05 eV wider."]}, "run_times": {"this_property": ["Our DFT code, r²SCAN+rVV10 single point with density of states (28 atoms, 96 k-points, 504-point k-mesh for the density of states, spin-polarised): 2.1 min on 16 vCPUs (Intel Xeon)."]}}